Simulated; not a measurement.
{"formula": "NbV3Mo6", "space_group": "P-1", "property": "electric field gradients and quadrupole couplings", "method": {"name": "r²SCAN", "program": "dft", "known_error": "In our tests on 74 crystals, 83 quadrupole couplings of various elements lay typically 10% from the measured ones, and within 25% four times in five, though small ones can be far off."}, "notes": ["The gradients are for atoms at rest. Vzz is the tensor's principal value of largest size. A coupling is the size of eQVzz/h, for the isotope's tabulated quadrupole moment Q (Stone, IAEA, INDC(NDS)-0833, 2021). A site's number counts its element's sites in the structure's order."], "caution": "Some of these results are doubtful; see the notes after them.", "structure": {"cell": {"a": 2.724, "b": 8.77, "c": 12.675, "alpha": 89.74, "beta": 85.81, "gamma": 89.8}, "sites": [["Nb", "2i", 0.1449, 0.1309, 0.0527], ["V", "2i", 0.255, 0.3758, 0.7474], ["V", "2i", 0.3473, 0.1244, 0.4504], ["V", "2i", 0.4408, 0.3828, 0.1534], ["Mo", "2i", 0.0432, 0.378, 0.3499], ["Mo", "2i", 0.048, 0.8759, 0.3549], ["Mo", "2i", 0.1491, 0.6193, 0.0538], ["Mo", "2i", 0.2559, 0.8706, 0.7444], ["Mo", "2i", 0.3455, 0.6275, 0.4505], ["Mo", "2i", 0.4439, 0.87, 0.1563]], "relaxed_in": "r²SCAN", "starting_structure": "a calculated one from the Alexandria database"}, "values": {"sites": {"Nb": {"Vzz_1e21_V_per_m2": 3.96, "asymmetry": 0.47, "Vzz_axis": "towards a neighbouring Nb", "isotope": "93Nb", "quadrupole_coupling_size_MHz": 30.7, "highest_NQR_line_MHz": 5.02}, "V1": {"Vzz_1e21_V_per_m2": -0.35, "asymmetry": 0.49, "isotope": "51V", "quadrupole_coupling_size_MHz": 0.435, "highest_NQR_line_MHz": 0.091}, "V2": {"Vzz_1e21_V_per_m2": -0.34, "asymmetry": 0.97, "isotope": "51V", "quadrupole_coupling_size_MHz": 0.424, "highest_NQR_line_MHz": 0.082}, "V3": {"Vzz_1e21_V_per_m2": 0.46, "asymmetry": 0.84, "isotope": "51V", "quadrupole_coupling_size_MHz": 0.579, "highest_NQR_line_MHz": 0.115}, "Mo1": {"Vzz_1e21_V_per_m2": -1.07, "asymmetry": 0.51, "isotope": "95Mo", "quadrupole_coupling_size_MHz": 0.567, "highest_NQR_line_MHz": 0.162}, "Mo2": {"Vzz_1e21_V_per_m2": 1.01, "asymmetry": 0.77, "isotope": "95Mo", "quadrupole_coupling_size_MHz": 0.536, "highest_NQR_line_MHz": 0.147}, "Mo3": {"Vzz_1e21_V_per_m2": 2.98, "asymmetry": 0.42, "isotope": "95Mo", "quadrupole_coupling_size_MHz": 1.58, "highest_NQR_line_MHz": 0.46}, "Mo4": {"Vzz_1e21_V_per_m2": 2.44, "asymmetry": 0.49, "isotope": "95Mo", "quadrupole_coupling_size_MHz": 1.3, "highest_NQR_line_MHz": 0.373}, "Mo5": {"Vzz_1e21_V_per_m2": -0.96, "asymmetry": 0.57, "isotope": "95Mo", "quadrupole_coupling_size_MHz": 0.509, "highest_NQR_line_MHz": 0.144}, "Mo6": {"Vzz_1e21_V_per_m2": -1.56, "asymmetry": 0.6, "isotope": "95Mo", "quadrupole_coupling_size_MHz": 0.828, "highest_NQR_line_MHz": 0.234}}}, "ground_state": {"method": "r²SCAN", "program": "dft", "energy_above_hull_meV_per_atom": 45, "magnetic_order": "none"}, "notes_on_the_results": {"notes": ["By Löwdin's projections, Nb's d orbitals hold 4.42 electrons, and dxy + dx²−y² − (dxz + dyz)/2 − dz² is −0.08, with z along the axis of Vzz. These counts move charge from anions to cations, so they compare only between sites with like neighbours, and to about 0.03 electron. A positive imbalance makes Vzz more positive, but uneven p orbitals, which aren't counted, often outweigh it.", "At V1, V2, V3, Mo1, Mo2, Mo3, Mo4, Mo5 and Mo6, a coarser mesh of k-points may change the gradient by up to a quarter, or by 0.04 × 10²¹ V/m² where it is small.", "Where the asymmetry is near 1, Vzz's sign and axis say little."]}, "run_times": {"this_property": ["r²SCAN single point with electric field gradients, 2 runs (20 atoms): 59 s (288 k-points) and 2.3 min (608 k-points) on 16 vCPUs (Intel Xeon).", "r²SCAN single point (20 atoms, 288 k-points): 75 s on 16 vCPUs (Intel Xeon).", "Together these used 73 vCPU-minutes."]}}